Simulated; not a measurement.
{"formula": "Ca2InSn", "space_group": "Fm-3m", "property": "optical response and colour of a metal", "method": {"name": "r²SCAN", "program": "dft", "known_error": "In our tests on 21 metals, its reflectance near 633 nm missed the measured one by 4 percentage points in the median, but by 19 to 28 in copper, TiN and AuAl₂, and in an earlier test by 38 in VN."}, "notes": ["The spectrum is that of independent particles, without local fields or spin–orbit coupling. The free electrons' damping isn't calculated, but taken as 0.1 eV. The transitions between bands are smeared by 0.1 eV, and their lifetimes, which would smooth peaks and dips, are left out.", "A reflectance is a flat surface's at normal incidence, and the colour is that of its mirror reflection in daylight. They and ε are means over polarisations. The film is free-standing and has that mean ε, and the sunlight is AM1.5G. The sphere is far smaller than the wavelength, and a value for a range is a mean over photon energy. The dip is the lowest clear local minimum from 390 to 750 nm, and its place is only rough.", "The lowest plasmon is taken as the first energy at which ε₁ rises through zero with an ε₂ under 2, or under 5 if that zero is sharp. The strongest peak of energy loss can lie far higher. Over 8 eV ε₁ often grazes zero, so the plasmon can be many eV wide, and another zero could have counted. Its energy hasn't been tested against measurement."], "structure": {"cell": {"a": 7.684}, "sites": [["Ca", "8c", 0.25, 0.25, 0.25], ["In", "4a", 0, 0, 0], ["Sn", "4b", 0.5, 0.5, 0.5]], "relaxed_in": "r²SCAN", "starting_structure": "a calculated one from the Alexandria database"}, "values": {"unscreened_plasma_energy_of_free_electrons_eV": 6.04, "lowest_plasmon_eV": 11.57, "interband_onset_eV": null, "reflectance_percent": {"450 nm": 44, "550 nm": 60, "633 nm": 66, "650 nm": 67}, "permittivity_at_633_nm": {"ε1": -9.1, "ε2": 10}, "dip_in_reflectance": {"wavelength_nm": 440, "reflectance_percent": 42}, "interband_ε2": {"0.5 eV": 36, "0.75 eV": 24, "1 eV": 18, "1.25 eV": 18, "1.5 eV": 14, "2 eV": 9.4, "3 eV": 10, "5 eV": 5.3}, "plasmonic_quality_−ε1/ε2_at_633_nm": 0.89, "colour_CIELAB": {"L*": 82, "a*": -1, "b*": 14, "C*": 14}, "sunlight_absorbed_by_an_opaque_piece_percent": 32, "daylight_through_a_10_nm_film_percent": 40, "absorption_of_a_small_sphere_in_water_um2_per_um3": {"400 to 700 nm": 27, "700 to 1350 nm": 5.3}, "mean_interband_ε2_from_800_to_2500_nm": 21}, "ground_state": {"method": "r²SCAN", "program": "dft", "energy_above_hull_meV_per_atom": 80, "magnetic_order": "none"}, "notes_on_the_results": {"notes": ["With the transitions between bands, the lowest plasmon lies at 11.57 eV, where the mean ε₁ rises through zero and ε₂, with the free electrons' part, is 0.25.", "Up to 8 eV, the mean ε₂ of the transitions between bands has local peaks of 10 at 3.0 eV and 6.1 at 5.2 eV. It is already over 1 at 0.3 eV, the lowest energy that is looked at, so no onset is given. A clear window, in which it stays under 1 just above the plasmon, is looked for only where the plasmon lies under 5 eV.", "Between 0.5 and 5 eV, a small sphere of it in water absorbs with its most prominent peak at 4.36 eV, where its cross-section for each volume is 106 μm² per μm³ and ε is −2.4 + 4.1i. The sphere's plasmon needs ε₁ near −3.5 and a small ε₂.", "The remaining notes are on the crystal's structure and ground state.", "Another structure of this formula, one from Alexandria in space group P2_1/m, lies 62 meV per atom below the crystal."]}, "run_times": {"this_property": ["r²SCAN single point with independent-particle optics (4 atoms, 8×8×8 k-mesh, 68 bands, k·p interpolation between the k-points): 11 s on 4 vCPUs (AMD EPYC)."]}}